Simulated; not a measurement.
{"material": "amorphous SiO₂/largely crystalline HfO₂ with an oxide layer of 50% Lu and 50% Mo", "family": "dipole layers between amorphous silica and largely crystalline hafnia", "design": {"dopant": "Lu", "codopant": "Mo", "share": 50}, "added_cations_1e14_per_cm2": {"Lu": 3.63, "Mo": 3.63}, "method": "Learned potentials made this structure. NEP89 quenched the two films, and PET-MAD relaxed them, and then, with every mass set to 25 u, melted the middle of the stack at 5000 K, held it at 3200 K for 4.5 ps, cooled it to 1400 K in 9 ps and then to 100 K, and relaxed it. r²SCAN at 500 eV (PAW, Γ point, dipole correction) then relaxed it for up to 12 steps, towards 0.12 eV/Å. Atoms tagged 0 stayed where the potentials put them, and those tagged 2 moved as one body. The undoped stacks' and crystalline oxides' values were calculated beforehand in the DFT code, with the same PAW files. A threshold shift is the vacuum step of a blank, which is the same stack with a layer of HfO₂, less this stack's.", "check_against_measurements": "This method missed its check: for six elements, differences between mean shifts were 0.32 V off, where 0.25 was allowed and predicting no change gives 0.44. That supports a large change's direction, and not its size. The other quantities are unchecked. No measured shift was compared for Lu. No measured shift was compared for Mo.", "limits": "There is no silicon channel, gate metal or fixed charge, and the layer was put at the interface by hand. The potentials have no explicit long-range electrostatics. PET-MAD's energies favour large dipoles more than r²SCAN's do, so it probably exaggerates differences between layers. The slab's free faces can set its gap. The melt's height is fixed by an assumed volume for each oxide, which the added thickness mostly repeats.", "note": "This is one small glass. Its step scatters from glass to glass by 0.6 to 1.2 V, depending on the layer, so only the mean of many is a prediction. A state's shares are as the DFT code divides it among the atoms, and another division would give other shares.", "zero_of_the_shifts": "The blank only adds HfO₂ to HfO₂, which should shift nothing, yet its vacuum step lies 0.26 ± 0.05 V from that of the stack with no layer, for an unknown cause. So the zero of these shifts is unsure by about that much, and those from the blank were mostly more negative than the measured ones. This layer's mean shift is negative from the blank and positive from the stack with no layer, so the calculation doesn't show which way it moves a threshold.", "threshold_shift_of_all_cells_V": {"mean": -0.122, "standard_error": 0.081, "cells": 127, "mean_from_the_stack_with_no_layer": 0.147}, "r2SCAN": {"vacuum_step_hafnia_less_silica_eV": -1.35, "slab_gap_eV": 2.092, "highest_filled_state_shares": {"Si": 0.0, "O": 0.85, "Hf": 0.03, "Mo": 0.0, "Lu": 0.12}, "lowest_empty_state_shares": {"Si": 0.0, "O": 0.35, "Hf": 0.04, "Mo": 0.61, "Lu": 0.0}, "threshold_shift_V": -0.672, "largest_force_left_eV_per_angstrom": 0.093, "dopants": {"Lu": {"effective_coordination_number": 5.09, "oxygen_bond_angstrom": 2.186, "share_of_its_oxygens_on_Si": 0.37, "share_of_its_oxygens_on_Hf": 0.47}, "Mo": {"effective_coordination_number": 4.26, "oxygen_bond_angstrom": 1.813, "share_of_its_oxygens_on_Si": 0.11, "share_of_its_oxygens_on_Hf": 0.56}}, "Si_O_Si_bridges": 43, "oxygens_on_one_Si": 10, "O_O_bonds": 0}, "structure_from_the_learned_potentials": {"cell_angstrom": [10.5, 10.5, 30.0], "elements": "Si O Si O Si O Si Si O O O Si O Si O O O Si O O O O Si O Si O O O O Si O O O O O O Si Si Si Si Si O O O O O Si O O O O O O O O O Si O O O Si Si O O O Si O Si O O Si Si O O Hf Hf O O Hf O Hf O O O O Hf Hf O Hf O Hf O O Hf O O O O O Hf O Hf O O O O Hf O O O O Hf O O Hf O O Hf Hf O O Hf O Hf Hf O Hf O O O Hf O O O Hf O O O O O O Hf Hf O O O O O O O O O O Mo O Lu Mo O Lu O O O Lu Lu O Mo O Mo O O", "tags": "01010000111111011111110110011001001011101000011110000010000101001101001012122112212112211222111221112121111122121111221112221212122122122212122211111111111111111111111111", "positions_angstrom": [[3.743, 9.258, 7.292], [4.845, 6.187, 14.637], [0.996, 9.025, 6.451], [2.923, 1.638, 10.334], [5.669, 6.847, 7.459], [3.729, 0.395, 7.506], [1.188, 6.043, 6.132], [9.689, 3.949, 5.9], [9.006, 0.304, 12.864], [2.135, 8.999, 14.548], [7.362, 5.564, 12.993], [8.708, 1.08, 9.301], [1.741, 6.942, 10.102], [1.768, 5.3, 10.564], [6.398, 7.084, 8.884], [1.32, 6.37, 14.43], [1.959, 1.131, 14.691], [9.589, 0.779, 11.469], [0.384, 4.68, 9.929], [9.175, 10.3, 10.216], [9.541, 3.365, 19.238], [8.305, 6.053, 15.554], [3.985, 4.706, 6.253], [6.255, 8.13, 13.069], [2.849, 10.441, 14.102], [5.349, 4.508, 5.327], [6.988, 3.467, 7.161], [8.72, 2.059, 10.705], [1.647, 9.636, 10.431], [10.188, 5.199, 8.566], [9.614, 4.097, 7.527], [2.874, 0.082, 12.494], [8.946, 6.193, 8.85], [3.477, 3.138, 6.491], [1.634, 5.08, 12.197], [4.702, 2.614, 8.573], [0.879, 2.194, 15.295], [8.52, 1.217, 14.129], [3.952, 2.926, 10.058], [4.295, 1.884, 7.189], [8.668, 5.918, 14.015], [2.595, 9.152, 6.143], [4.532, 5.652, 7.503], [8.241, 4.316, 5.195], [0.747, 9.041, 8.062], [3.015, 4.334, 10.067], [0.961, 4.942, 13.688], [7.778, 7.343, 10.949], [9.749, 4.029, 16.641], [8.18, 1.117, 6.156], [0.695, 7.567, 5.784], [9.844, 1.242, 8.166], [0.072, 10.287, 5.963], [0.232, 5.026, 5.314], [0.638, 1.194, 11.574], [2.716, 5.594, 5.728], [6.854, 4.629, 6.009], [5.634, 1.477, 6.376], [7.288, 1.22, 8.567], [8.772, 1.545, 17.634], [9.772, 1.103, 6.515], [7.442, 7.263, 12.503], [5.046, 8.304, 6.956], [3.22, 8.6, 8.686], [7.198, 4.85, 10.214], [7.567, 6.307, 9.711], [6.85, 6.189, 6.519], [1.749, 8.452, 9.329], [0.929, 5.877, 7.743], [10.278, 2.436, 5.716], [2.077, 0.524, 11.157], [7.044, 1.832, 7.071], [6.81, 3.022, 19.012], [3.023, 3.119, 22.792], [5.407, 8.389, 19.641], [1.774, 6.611, 24.379], [5.877, 4.865, 24.803], [1.327, 10.119, 18.813], [2.662, 10.209, 20.517], [0.627, 4.862, 24.805], [1.774, 3.113, 24.379], [4.036, 1.402, 21.102], [8.272, 3.112, 22.793], [9.405, 10.264, 19.163], [1.605, 1.537, 20.349], [9.686, 8.361, 23.275], [7.024, 3.114, 24.379], [4.17, 4.872, 21.086], [2.924, 3.109, 20.633], [0.63, 8.362, 24.799], [4.436, 8.365, 23.274], [5.551, 10.115, 22.989], [0.916, 1.912, 16.901], [5.569, 4.829, 19.307], [9.147, 8.536, 17.49], [0.629, 1.364, 24.802], [8.271, 6.616, 22.792], [6.752, 8.405, 16.574], [1.557, 4.876, 21.131], [7.783, 10.221, 17.278], [3.07, 4.867, 24.751], [8.058, 6.672, 20.683], [0.3, 6.61, 22.989], [6.01, 0.818, 17.118], [4.118, 8.324, 21.205], [6.968, 4.898, 20.802], [8.079, 10.179, 20.733], [9.454, 8.349, 20.964], [0.302, 3.114, 22.989], [3.021, 10.113, 22.791], [3.733, 7.965, 16.297], [9.687, 4.861, 23.276], [4.238, 3.23, 19.113], [7.171, 3.146, 16.012], [0.237, 1.408, 18.729], [1.422, 3.672, 18.989], [8.321, 1.367, 24.75], [1.773, 10.112, 24.376], [0.09, 8.496, 19.136], [1.653, 8.382, 20.61], [9.377, 1.404, 21.151], [9.687, 1.364, 23.275], [5.879, 1.363, 24.804], [7.023, 6.614, 24.378], [8.047, 2.99, 20.689], [3.071, 8.364, 24.749], [2.849, 6.674, 20.687], [3.071, 1.365, 24.744], [4.142, 9.98, 19.21], [8.318, 4.865, 24.747], [4.436, 4.865, 23.276], [9.52, 4.959, 21.144], [8.322, 8.364, 24.751], [8.271, 10.115, 22.794], [7.992, 6.927, 17.309], [5.55, 3.114, 22.99], [3.022, 6.614, 22.792], [5.88, 8.366, 24.802], [4.369, 3.327, 15.27], [0.298, 10.112, 22.989], [6.868, 8.372, 21.084], [4.439, 1.364, 23.273], [7.025, 10.114, 24.38], [5.55, 6.616, 22.988], [1.353, 3.632, 14.584], [9.429, 6.462, 19.078], [7.732, 0.283, 15.211], [6.77, 6.941, 19.025], [5.096, 2.997, 11.179], [5.312, 5.193, 17.229], [9.872, 1.875, 14.732], [9.837, 4.895, 13.585], [6.865, 1.307, 20.856], [4.292, 5.016, 15.821], [1.081, 7.878, 17.011], [5.437, 8.447, 14.943], [8.309, 3.421, 17.314], [4.402, 10.406, 14.628], [5.434, 1.322, 19.187], [6.815, 9.882, 19.063], [4.265, 6.662, 19.262], [2.681, 5.596, 16.341], [7.0, 3.526, 11.735], [5.792, 1.635, 15.217], [8.832, 7.425, 13.385], [2.134, 7.517, 15.718], [1.332, 6.374, 19.154], [0.36, 4.919, 19.717], [7.642, 4.98, 17.996], [7.36, 2.207, 13.534]]}, "structure_after_r2SCAN": {"cell_angstrom": [10.5, 10.5, 30.0], "elements": "Si O Si O Si O Si Si O O O Si O Si O O O Si O O O O Si O Si O O O O Si O O O O O O Si Si Si Si Si O O O O O Si O O O O O O O O O Si O O O Si Si O O O Si O Si O O Si Si O O Hf Hf O O Hf O Hf O O O O Hf Hf O Hf O Hf O O Hf O O O O O Hf O Hf O O O O Hf O O O O Hf O O Hf O O Hf Hf O O Hf O Hf Hf O Hf O O O Hf O O O Hf O O O O O O Hf Hf O O O O O O O O O O Mo O Lu Mo O Lu O O O Lu Lu O Mo O Mo O O", "tags": "01010000111111011111110110011001001011101000011110000010000101001101001012122112212112211222111221112121111122121111221112221212122122122212122211111111111111111111111111", "positions_angstrom": [[3.743, 9.258, 7.292], [4.986, 6.442, 14.537], [0.996, 9.025, 6.451], [2.899, 1.719, 10.254], [5.669, 6.847, 7.459], [3.729, 0.395, 7.506], [1.188, 6.043, 6.132], [9.689, 3.949, 5.9], [9.044, 0.394, 12.854], [2.18, 9.2, 14.427], [7.409, 5.776, 12.968], [8.706, 1.094, 9.295], [1.712, 6.99, 10.078], [1.773, 5.358, 10.523], [6.398, 7.084, 8.884], [1.347, 6.562, 14.341], [2.034, 1.326, 14.646], [9.607, 0.829, 11.439], [0.384, 4.702, 9.935], [9.169, 10.32, 10.22], [9.598, 3.743, 19.129], [8.409, 6.374, 15.467], [3.985, 4.706, 6.253], [6.385, 8.384, 13.015], [2.911, 10.639, 14.036], [5.349, 4.508, 5.327], [6.988, 3.467, 7.161], [8.739, 2.099, 10.669], [1.69, 9.687, 10.422], [10.188, 5.199, 8.566], [9.614, 4.097, 7.527], [2.944, 0.262, 12.429], [8.946, 6.193, 8.85], [3.477, 3.138, 6.491], [1.687, 5.188, 12.154], [4.702, 2.614, 8.573], [0.945, 2.394, 15.224], [8.6, 1.375, 14.073], [3.937, 2.991, 10.022], [4.295, 1.884, 7.189], [8.75, 6.128, 13.937], [2.595, 9.152, 6.143], [4.532, 5.652, 7.503], [8.241, 4.316, 5.195], [0.747, 9.041, 8.062], [3.018, 4.404, 10.005], [1.0, 5.115, 13.633], [7.806, 7.454, 10.877], [9.802, 4.307, 16.5], [8.18, 1.117, 6.156], [0.695, 7.567, 5.784], [9.844, 1.242, 8.166], [0.072, 10.287, 5.963], [0.232, 5.026, 5.314], [0.65, 1.251, 11.518], [2.716, 5.594, 5.728], [6.854, 4.629, 6.009], [5.634, 1.477, 6.376], [7.288, 1.22, 8.567], [8.835, 1.87, 17.557], [9.772, 1.103, 6.515], [7.52, 7.453, 12.438], [5.046, 8.304, 6.956], [3.22, 8.6, 8.686], [7.201, 4.917, 10.211], [7.587, 6.363, 9.702], [6.85, 6.189, 6.519], [1.749, 8.492, 9.329], [0.929, 5.877, 7.743], [10.278, 2.436, 5.716], [2.093, 0.605, 11.102], [7.044, 1.832, 7.071], [6.888, 3.38, 18.907], [3.081, 3.507, 22.686], [5.497, 8.75, 19.542], [1.832, 6.999, 24.272], [5.936, 5.253, 24.696], [1.411, 10.453, 18.694], [2.753, 10.554, 20.41], [0.686, 5.25, 24.699], [1.833, 3.501, 24.272], [4.101, 1.77, 21.0], [8.331, 3.5, 22.687], [9.499, 10.6, 19.089], [1.68, 1.869, 20.252], [9.744, 8.749, 23.168], [7.083, 3.501, 24.273], [4.234, 5.242, 20.982], [2.971, 3.468, 20.532], [0.688, 8.75, 24.693], [4.495, 8.753, 23.168], [5.61, 10.503, 22.883], [0.979, 2.193, 16.828], [5.623, 5.187, 19.231], [9.232, 8.895, 17.391], [0.688, 1.751, 24.695], [8.33, 7.004, 22.686], [6.799, 8.695, 16.54], [1.626, 5.235, 21.04], [7.866, 10.543, 17.222], [3.129, 5.254, 24.644], [8.136, 7.044, 20.582], [0.358, 6.998, 22.883], [6.068, 1.126, 17.045], [4.177, 8.709, 21.091], [7.043, 5.265, 20.693], [8.154, 10.545, 20.638], [9.521, 8.707, 20.86], [0.36, 3.501, 22.882], [3.079, 10.5, 22.685], [3.771, 8.173, 16.179], [9.745, 5.249, 23.169], [4.302, 3.588, 19.031], [7.224, 3.438, 15.912], [0.302, 1.73, 18.664], [1.496, 4.02, 18.898], [8.38, 1.755, 24.644], [1.831, 10.5, 24.27], [0.185, 8.835, 19.037], [1.721, 8.746, 20.514], [9.457, 1.788, 21.026], [9.745, 1.752, 23.169], [5.937, 1.751, 24.698], [7.081, 7.002, 24.271], [8.111, 3.362, 20.582], [3.13, 8.751, 24.643], [2.923, 7.035, 20.578], [3.129, 1.753, 24.638], [4.226, 10.334, 19.103], [8.377, 5.252, 24.641], [4.495, 5.252, 23.169], [9.598, 5.333, 21.031], [8.38, 8.752, 24.644], [8.329, 10.503, 22.687], [8.099, 7.259, 17.22], [5.609, 3.502, 22.884], [3.08, 7.002, 22.686], [5.938, 8.754, 24.695], [4.478, 3.593, 15.097], [0.356, 10.5, 22.883], [6.93, 8.735, 21.004], [4.497, 1.751, 23.167], [7.083, 10.502, 24.274], [5.609, 7.003, 22.881], [1.417, 3.818, 14.518], [9.522, 6.812, 18.966], [7.796, 0.498, 15.174], [6.873, 7.303, 18.934], [5.059, 3.086, 11.168], [5.367, 5.44, 17.155], [9.95, 2.057, 14.636], [9.879, 5.057, 13.527], [6.941, 1.675, 20.77], [4.409, 5.265, 15.703], [1.121, 8.116, 16.885], [5.518, 8.672, 14.882], [8.364, 3.75, 17.215], [4.46, 10.615, 14.566], [5.502, 1.685, 19.104], [6.897, 10.242, 18.991], [4.361, 7.021, 19.169], [2.777, 5.796, 16.176], [6.97, 3.624, 11.729], [5.859, 1.881, 15.147], [8.954, 7.599, 13.24], [2.171, 7.731, 15.598], [1.432, 6.729, 19.061], [0.433, 5.275, 19.611], [7.724, 5.329, 17.867], [7.435, 2.354, 13.478]]}, "run_times": ["melt and quench of 2 cells with the learned potential PET-MAD, 64 runs (170 atoms): 2,502 to 6,261 s each on 4 vCPUs (AMD EPYC, Intel Xeon).", "r²SCAN relaxation, 128 runs (170 atoms): 121 to 1,230 s each on 16 vCPUs (AMD EPYC, Intel Xeon).", "HSE06 single point, 4 runs (170 atoms): 420 to 879 s each on 16 vCPUs (AMD EPYC)."]}